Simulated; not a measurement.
{"formula": "PbN2S2", "space_group": "P2_12_12_1", "property": "effective masses", "method": {"name": "r²SCAN+rVV10 without spin–orbit coupling or phonons, as the bare bands' conductivity masses, averaged over each edge's carriers at 300 K", "program": "The DFT code and BoltzTraP2 26.3.1", "known_error": "In our tests against HSE06 with spin–orbit coupling, r²SCAN's mean masses were 8% off for the electrons of 12 semiconductors and 13% off for the holes of nine, which were mostly too light."}, "notes": ["A carrier's mass is the harmonic mean over directions.", "The distance to the next band is the least at one k-point, among the states within 0.1 eV of the edge.", "Spin–orbit coupling on its heavy atoms can change the masses markedly.", "Coordinates of k are in the reciprocal axes of the conventional cell."], "caution": "The crystal's structure or ground state is in some doubt; see the notes after the results.", "values": {"electron_mass_mₑ": 1.6, "electron_masses_by_direction_mₑ": {"along c": 1.3, "along b": 1.6, "along a": 2.0}, "electron_density_of_states_mass_mₑ": 1.7, "effective_density_of_conduction_states_at_300_K_per_cm3": 5.5e+19, "conduction_bottom_at": "Γ", "distance_to_the_next_conduction_band_eV": 0.2, "hole_mass_mₑ": 2.1, "hole_masses_by_direction_mₑ": {"along c": 1.7, "along b": 1.9, "along a": 2.9}, "hole_density_of_states_mass_mₑ": 4.3, "effective_density_of_valence_states_at_300_K_per_cm3": 2.3e+20, "valence_top_at": "near k = (0.2, 0, 0)", "distance_to_the_next_valence_band_eV": 0.0}, "structure": {"cell": {"a": 4.132, "b": 7.465, "c": 12.718}, "sites": [["Pb", "4a", 0.0993, 0.1359, 0.1191], ["N", "4a", 0.0139, 0.4057, 0.0188], ["N", "4a", 0.1966, 0.4107, 0.6694], ["S", "4a", 0.0562, 0.5995, 0.7267], ["S", "4a", 0.0865, 0.5893, 0.0685]], "relaxed_in": "r²SCAN+rVV10", "starting_structure": "a calculated one from the Materials Project"}, "ground_state": {"method": "r²SCAN+rVV10", "program": "dft", "energy_above_hull_meV_per_atom": 502, "magnetic_order": "none"}, "notes_on_the_results": {"notes": ["The remaining notes are on the crystal's structure and ground state.", "Learned potentials relaxed some other structures of this formula and put them higher, and DFT didn't calculate them, so one may still be lower.", "Spin–orbit coupling narrows the gap in r²SCAN+rVV10 little, if at all. In our tests on such compounds of Pb, Bi or Po, that gap was typically 20 to 30% narrower than HSE06's, which may itself be too wide."]}, "run_times": {"this_property": ["r²SCAN+rVV10 single point with band energies, 6 runs (20 atoms, 30 k-points): from 7 s (bands at 36 k-points) to 44 s (bands at 320 k-points) on 16 vCPUs (AMD EPYC), summing to 2.1 min.", "r²SCAN+rVV10 single point with band energies (20 atoms, 30 k-points, bands at 1 k-point): 32 s on 4 vCPUs (Intel Xeon).", "BoltzTraP2, band interpolation and Boltzmann transport (20 atoms, 6 bands, 710 irreducible k-points): 25 s on 4 vCPUs (AMD EPYC).", "Together these used 38 vCPU-minutes."]}}